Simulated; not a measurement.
{"formula": "Sc4FeCu3", "space_group": "P4/mmm", "property": "magnetic moments under pressure", "method": {"name": "r²SCAN, from cells of slightly less and more volume with the shape and atoms relaxed, at 0 K", "program": "dft", "known_error": "In our tests of r²SCAN on three strongly magnetic metals, the net moment's fall with pressure was within 12% of the measured one in two of them, but three times too small in YFe₂, and in 29 crystals whose d ln m/d ln V was 1 or more, another meta-GGA found no magnetic order in half, and typically differed by a factor of two in the rest."}, "notes": ["The remaining notes are on the crystal's structure and ground state.", "r²SCAN puts the magnetic metals Cr, Fe and Co too low in energy beside many of their compounds, so one that has been made can seem unstable, most of all where that element is among its competing phases.", "r²SCAN can give a metal moments that are too large, or that the real one lacks, and can choose the wrong order."], "caution": "Some of these results are doubtful; see the notes after them.", "values": {"log_moment_slope_with_log_volume": null, "hydrostatic_bulk_modulus_GPa": null}, "structure": {"cell": {"a": 3.218, "c": 13.007}, "sites": [["Sc", "2g", 0, 0, 0.121], ["Sc", "2g", 0, 0, 0.3752], ["Fe", "1c", 0.5, 0.5, 0], ["Cu", "1d", 0.5, 0.5, 0.5], ["Cu", "2h", 0.5, 0.5, 0.2498]], "relaxed_in": "r²SCAN", "starting_structure": "a calculated one from the Alexandria database"}, "ground_state": {"method": "r²SCAN", "program": "dft", "energy_above_hull_meV_per_atom": 60, "magnetic_order": "antiferromagnetic"}, "notes_on_the_results": {"notes": ["Under pressure the cell's shape doesn't follow smoothly, so the numbers that follow may be far off, and don't count as results. With 2% less and more volume (steps of 0.02 in ln V), and the shape and atoms relaxed, in the same magnetic order, the pressure changes by +1.77 and −1.45 GPa, which is a bulk modulus of 80.5 GPa. Each 1% of volume changes a by 0.28% and c by 0.45%. The integral of the spin density's size, which is 0.47 μB per atom, changes by −4.18% when squeezed and by +2.95% when stretched, so d ln m/d ln V is 1.78.", "Its elastic constants didn't settle whether the structure is mechanically stable, and these results are for it with its symmetry kept."]}, "run_times": {"this_property": ["r²SCAN relaxation in a fixed cell, 7 runs (16 atoms, 324 k-points, spin-polarised): from 73 s (4 steps) to 4.8 min (10 steps) on 16 vCPUs, summing to 14 min."]}}